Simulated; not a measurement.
{"subject": "Diffusion of one Ta adatom on Ir(111) under 3% of biaxial compression", "series": ["Adatoms on Ir(111) under 3% of biaxial compression, in which the adatom changes", "Ta adatoms on Ir(111), under strain, in which the biaxial strain changes"], "substrate": "The cell has Ir₆₄ and one adatom, in 10.52 × 10.52 Å at 60°, and is 22.1 Å high. It was cut from the fcc crystal (a = 3.834 Å in r²SCAN+rVV10), with close-packed rows along x, and its lowest 32 atoms are held. The clean slab was relaxed in each semilocal method, also from one random shake, which found nothing lower by over 0.02 eV. No other reconstruction was tried, whatever the real face does.", "method": {"r²SCAN+rVV10": "Plane-wave PAW in the DFT code, with a cutoff of 570 eV (the middle of a smooth one), 3 × 3 k-points centred on Γ, Gaussian smearing of 0.15 eV extrapolated to zero, and a dipole correction. Sites and saddles were run without spin, unless a test of each found a lower magnetic state. Each site and saddle is converged to 0.03 eV/Å on DFT's own forces, and each saddle's DFT curvature along its path is negative or nearly zero, unless a doubt says otherwise. Forces had an SCF tolerance of 1e-6 eV an atom, which is looser than the default. Each energy had the default, and the program's search for lower electronic states.", "PBEsol": "Converged in the same way at its own lattice constant (-0.1%), with a cutoff of 420 eV. Its points began at r²SCAN+rVV10's, and it had no search of its own for other sites or paths.", "RPBE": "Converged in the same way at its own lattice constant (+1.4%), with a cutoff of 420 eV. Its points began at r²SCAN+rVV10's, and it had no search of its own for other sites or paths.", "search": "The learned potential PET-MAD-S v1.6.0 and then PET-OMAD-S v1.0.0, corrected to this case's 13 r²SCAN+rVV10 points, proposed the structures. From 6 unlike places it found 2 sites and traced 2 paths between sites, and 4 exchanges with one surface atom, of which DFT followed the lowest if it came within about 0.6 eV of the hops. Every energy here is DFT's, but which sites a saddle joins, and the stability of each point in other directions, rest on that corrected potential. An exchange that DFT didn't follow can still end far below the adatom's lowest site.", "left_out": "The energies have no zero-point or thermal part, and no spin–orbit coupling. The cell is neutral, and the surface has no defects but those named."}, "known_errors": ["No measurement on a strained, capped, alloyed or partly covered metal was compared. Against 87 measured barriers on flat faces, mostly of metals, r²SCAN+rVV10's median error is 26% (0.08 eV), more often too high than too low, which misses our mark of 20%. Between cases that share an adatom or a substrate and differ by over 0.1 eV, it has the right order in 169 of 186 pairs, with a mean error of 47% of the mean difference. The measurements have errors too, and those of different laboratories sometimes differ severalfold. On the 67 that all three have, the median errors are 25% in r²SCAN+rVV10, 26% in PBEsol and 19% in RPBE.", "Against 26 measured adsorption energies of metal atoms, nearly all on metals, r²SCAN+rVV10's median error is 26% (0.53 eV; always guessing the measured median gives 15%), and it binds too strongly in 21. That misses our mark of 10%.", "A harder search from other starts, begun on another potential, was made for 24 random cases of this sort. It changed none of 31 barriers by over 0.03 eV, and 2 more had a value in only one of the searches. Rearranged structures are only met by chance, and it met one over 0.1 eV below the usual search's lowest in 1 of those cases. In one its lowest site was 1.6 eV (20%) higher.", "In 15 random cases on flat metals, two more layers with a finer k-mesh and more vacuum changed barriers by a mean of 0.01 eV (2% of their mean size) and at most 0.03 eV, and adsorption energies by a mean of 0.04 eV (1% or less of their mean size) and at most 0.14 eV. In 1 case the larger cell gave no barrier. In one more the two cells' lowest sites were unlike structures, 2.8 eV apart.", "In 11 random cases on flat metals, a wider cell changed barriers by a mean of 0.01 eV (3% of their mean size) and at most 0.07 eV, and adsorption energies by a mean of 0.04 eV (1% of their mean size) and at most 0.11 eV. In one more the two cells' lowest sites were unlike structures, 1.1 eV apart."], "meanings": "An adsorption energy is from the clean slab and the free atom, and is negative where the atom binds. A barrier for hopping is the highest saddle on the lowest route that was found from the adatom's lowest site to a copy of it, less that site's energy. A structure counts as rearranged, and not as a site, if an atom of the slab has left its place, or if the adatom lies over 2 Å below where it would touch the slab from above (by covalent radii).", "energies_eV": {"barrier for hopping, in the easiest direction": {"r²SCAN+rVV10": 0.485, "PBEsol": 0.492, "RPBE": 0.477}, "adsorption energy": {"r²SCAN+rVV10": -7.877, "PBEsol": -8.342, "RPBE": -7.062}}, "agreement_between_methods": ["The barrier for hopping spans 0.015 eV among these 3 methods, or 3% of their mean size.", "The adsorption energy spans 1.280 eV among these 3 methods, or 16% of their mean size.", "They agree on the sign of each energy that more than one of them gives."], "rates_per_second": {"about": "At 25, 100, 250 and 400 °C, for crossing one copy of that saddle from the site that its barrier counts from, by transition-state theory with no tunnelling or recrossing. Every method takes r²SCAN+rVV10's prefactors, which treat the adatom alone, on a held slab, as a quantum harmonic oscillator. The prefactors haven't been checked against measurements, and an error of 0.1 eV in a barrier changes a rate 49-fold at 25 °C and 5.6-fold at 400 °C.", "hopping, in the easiest direction": {"prefactor": "2.6e12, 2.6e12, 2.6e12, 2.6e12 (from vibrations of 3.0, 3.0 and 6.5 THz at the site, and 3.6 and 6.4 THz across the saddle)", "r²SCAN+rVV10": "1.6e4, 7.2e5, 5.4e7, 6.0e8", "PBEsol": "1.2e4, 5.8e5, 4.7e7, 5.3e8", "RPBE": "2.2e4, 9.3e5, 6.5e7, 6.9e8", "fastest_over_slowest": "1.8, 1.6, 1.4, 1.3"}}, "routes_in_r²SCAN+rVV10": {"barrier for hopping, in the easiest direction": "Routes of this height span the whole plane. On the corrected potential one of them has 2 moves, of 1.5 and 1.5 Å, and advances by (2.6, 0.0) Å."}, "sites_and_saddles_in_r²SCAN+rVV10": {"lowest site": {"place": "an hcp hollow (above an atom of the second layer)", "nearest_neighbours_A": "3 Ir at 2.38", "height_over_the_clean_slab's_outermost_atom_A": 1.93, "most_displaced_atom_of_the_slab": "Ir, by 0.17 Å", "adatom's_Bader_charge_e": 1.22, "adatom's_Hirshfeld_moment_muB": 0.0, "change_in_the_work_function_eV": -1.43, "atoms_around_the_adatom_A": "Ta 0.00 0.00 0.00; Ir -1.38 0.80 -1.77; Ir 0.00 -1.59 -1.77; Ir 1.38 0.80 -1.77; Ir -2.64 -1.53 -1.93; Ir 0.00 3.05 -1.93; Ir 2.65 -1.53 -1.93; Ir 0.00 0.00 -4.13"}, "saddle of the hop": {"energy_over_the_lowest_site_eV": 0.485, "place": "a bridge", "nearest_neighbours_A": "2 Ir at 2.33, 1 Ir at 2.75", "height_over_the_clean_slab's_outermost_atom_A": 1.9, "most_displaced_atom_of_the_slab": "Ir, by 0.28 Å", "adatom's_Bader_charge_e": 1.22, "adatom's_Hirshfeld_moment_muB": 0.0, "change_in_the_work_function_eV": -1.35, "adatom's_rough_share_of_the_motion_along_the_path": 0.85, "atoms_around_the_adatom_A": "Ta 0.00 0.00 0.00; Ir 0.72 -1.21 -1.86; Ir -0.69 1.23 -1.86; Ir -1.92 -1.11 -1.62; Ir 2.00 1.15 -1.73; Ir -3.29 1.16 -1.89; Ir -0.64 -3.43 -1.89; Ir 3.35 -1.13 -1.90; Ir 0.70 3.46 -1.90; Ir 0.70 0.40 -4.11"}, "other site 1": {"energy_over_the_lowest_site_eV": 0.176, "place": "an fcc hollow (above no atom of the second layer)", "nearest_neighbours_A": "1 Ir at 2.38, 2 Ir at 2.39", "height_over_the_clean_slab's_outermost_atom_A": 1.98, "most_displaced_atom_of_the_slab": "Ir, by 0.20 Å", "adatom's_Bader_charge_e": 1.22, "adatom's_Hirshfeld_moment_muB": 0.0, "change_in_the_work_function_eV": -1.42, "atoms_around_the_adatom_A": "Ta 0.00 0.00 0.00; Ir -1.37 -0.79 -1.79; Ir 0.00 1.58 -1.79; Ir 1.37 -0.79 -1.79; Ir -2.65 1.53 -1.98; Ir 0.00 -3.06 -1.98; Ir 2.65 1.53 -1.98"}}, "clean_surface": {"work_function_eV": {"r²SCAN+rVV10": 5.63, "PBEsol": 5.61, "RPBE": 5.35}, "top_layer's_d_band_centre_from_the_Fermi_level_eV": {"r²SCAN+rVV10": {"Ir": -2.58}}}, "free_atom": {"moment_muB": {"r²SCAN+rVV10": 3.0, "PBEsol": 3.0, "RPBE": 3.0}}, "run_times": ["r²SCAN+rVV10 relaxation of a bulk metal in the DFT code (1 atoms): 12 s on 8 vCPUs (AMD EPYC).", "r²SCAN+rVV10 relaxation of a clean slab (64 atoms): 561 s on 16 vCPUs (AMD EPYC).", "search for sites and paths on the learned potential PET-MAD-S v1.6.0 (65 atoms): 394 s on 8 vCPUs (AMD EPYC).", "r²SCAN+rVV10 single points that steer the search in the DFT code, 3 runs (65 atoms): 14 to 23 s each on one H100.", "search for sites and paths on the learned potential PET-OMAD-S v1.0.0, corrected to the DFT points so far, 4 runs (65 atoms): 60 to 154 s each on 8 vCPUs (AMD EPYC, Intel Xeon).", "r²SCAN+rVV10 points that settle a minimum, and its search for lower states, in the DFT code, 2 runs (65 atoms): 45 to 50 s each on one H100.", "r²SCAN+rVV10 points that settle a saddle, and its search for lower states, in the DFT code (65 atoms): 71 s on one H100.", "r²SCAN+rVV10 single point of a clean slab, with the search for lower states, in the DFT code (64 atoms): 1,066 s on 16 vCPUs (Intel Xeon).", "r²SCAN+rVV10 states of a free atom in the DFT code (1 atoms): 64 s on 8 vCPUs (AMD EPYC).", "r²SCAN+rVV10 single points for the adatom's vibrations in the DFT code, 2 runs (65 atoms): 26 to 27 s each on one H100.", "PBEsol relaxation of a bulk metal in the DFT code (1 atoms): 8 s on 8 vCPUs (AMD EPYC).", "PBEsol relaxation of a clean slab, 2 runs (64 atoms): 25 to 259 s each on 16 vCPUs (AMD EPYC, Intel Xeon).", "PBEsol single point of a clean slab, with the search for lower states, in the DFT code (64 atoms): 249 s on 16 vCPUs (Intel Xeon).", "PBEsol states of a free atom in the DFT code (1 atoms): 16 s on 8 vCPUs (AMD EPYC).", "PBEsol points that settle a minimum, and its search for lower states, in the DFT code, 2 runs (65 atoms): 26 to 38 s each on one H100.", "PBEsol points that settle a saddle, and its search for lower states, in the DFT code (65 atoms): 33 s on one H100.", "RPBE relaxation of a bulk metal in the DFT code (1 atoms): 9 s on 8 vCPUs (AMD EPYC).", "RPBE relaxation of a clean slab, 2 runs (64 atoms): 38 to 451 s each on 16 vCPUs (Intel Xeon).", "RPBE single point of a clean slab, with the search for lower states, in the DFT code (64 atoms): 300 s on 16 vCPUs (AMD EPYC).", "RPBE states of a free atom in the DFT code (1 atoms): 17 s on 8 vCPUs (AMD EPYC).", "RPBE points that settle a minimum, and its search for lower states, in the DFT code, 2 runs (65 atoms): 24 to 31 s each on one H100.", "RPBE points that settle a saddle, and its search for lower states, in the DFT code (65 atoms): 28 s on one H100."]}